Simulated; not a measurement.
{"formula": "K3V2Cl9", "space_group": "P6_3/mmc", "property": "relaxed structure and formation energy", "method": {"name": "r²SCAN+U+rVV10 (U = 1 eV on V)", "program": "dft", "known_error": "On oxides and halides with a U in our tests, it missed measured formation enthalpies by 0.03 eV per atom and volumes by 2% on average. Its competing phases and elements may have used any of our builds. Put on one zero, their energies agreed within 0.13 meV per atom in nine of ten, but about one magnetic run in fifty ended in another state."}, "notes": ["A learned potential took the relaxation's first steps, and DFT finished it. No distortion of lower symmetry was looked for, except any that an order of spins or orbitals brings, so the crystal may be unstable against one.", "The hull is built from a list of measured and predicted phases of these elements, in the same method. Most of those were relaxed by a learned potential and then loosely by DFT, which in a few left the potential's cell as it was.", "The energies of the metals with a U, and of O₂, F₂ and Cl₂, each have a shift that is fitted to measured formation enthalpies.", "A label such as K1 counts that element's sites, in the structure's order.", "The formation energy is relative to bcc K, V's fitted energy and Cl₂'s fitted energy.", "Our list of phases has no other structure of this formula, so none was compared.", "In our tests on five chlorides and bromides, the gap in r²SCAN with a U was up to 1.5 eV too narrow.", "r²SCAN+U+rVV10 can choose the wrong magnetic order, or give one to a crystal that really has none."], "caution": "Some of these results are doubtful; see the notes after them.", "values": {"formation_energy_eV_per_atom": -1.848, "energy_above_hull_meV_per_atom": 3, "band_gap_eV": 0.93, "gap_is_direct": false, "least_direct_gap_eV": 1.16, "density_g_per_cm3": 2.54, "volume_Å3_per_atom": 25.17, "magnetic_order": "ferromagnetic", "kind_of_order_is_decided_in_this_method": false, "net_moment_μB_per_formula_unit": 4.0, "dimensions_of_bonding": 3, "is_polar": false, "nearest_neighbours_Å": {"V–Cl": 2.29, "K–Cl": 3.35}, "neighbours": {"K1": "12 Cl (6 at 3.43 and 6 at 3.46 Å) [KCl₁₂ anticuboctahedron]", "K2": "12 Cl (3 at 3.35, 6 at 3.44 and 3 at 3.75 Å) [KCl₁₂ cuboctahedron]", "V": "6 Cl (3 at 2.29 and 3 at 2.49 Å) [VCl₆ octahedron, angles 82 to 95°]", "Cl1": "2 V at 2.49 Å (81° apart) and 4 K (2 at 3.43 and 2 at 3.75 Å)", "Cl2": "1 V at 2.29 Å and 4 K (1 at 3.35, 2 at 3.44 and 1 at 3.46 Å)"}, "shortest_distances_of_other_pairs_Å": {"V–V": 3.25, "K–V": 3.92}, "lowest_mixture_of_other_formulas": [{"formula": "K3VCl6", "space_group": "P2_1/c", "share_of_atoms": 0.714, "formation_energy_eV_per_atom": -1.991, "structure_is_by_analogy": true}, {"formula": "VCl3", "space_group": "P-1", "share_of_atoms": 0.286, "formation_energy_eV_per_atom": -1.498, "structure_is_from": "the Materials Project"}], "energy_above_that_mixture_meV_per_atom": 3}, "structure": {"cell": {"a": 6.85, "c": 17.344}, "sites": [["K", "2b", 0, 0, 0.25], ["K", "4f", "1/3", "2/3", 0.0698], ["V", "4f", "1/3", "2/3", 0.6564], ["Cl", "6h", 0.5074, 0.0148, 0.25], ["Cl", "12k", 0.1685, 0.337, 0.5873]], "relaxed_in": "r²SCAN+U+rVV10 (U = 1 eV on V)", "before_relaxation": {"source": "a guess, made by putting other elements into another crystal's structure, and relaxing or resizing it with learned potentials", "space_group": "P6_3/mmc", "cell": {"a": 7.06, "c": 17.788}, "sites": [["K", "2b", 0, 0, 0.25], ["K", "4f", "1/3", "2/3", 0.0609], ["V", "4f", "1/3", "2/3", 0.6601], ["Cl", "6h", 0.5137, 0.0274, 0.25], ["Cl", "12k", 0.1732, 0.3464, 0.5907]]}}, "notes_on_the_results": {"notes": ["Another state ties with parallel spins, which are shown by convention.", "The lowest orders that were compared lie within 1 meV per magnetic atom of each other, so in this method the crystal would order only below about 10 K, if at all, unless other pairs of spins couple more strongly.", "Through its 6 Cl, V shares a face with 1 V. That count leaves out K.", "The magnetic order is undecided, since the lowest states are too close to rank with confidence.", "The gap depends on the order: in r²SCAN+U+rVV10 and on the same k-points, another state, with opposed spins and no net moment, has a gap that is 0.22 eV wider.", "Occupations of the d shells' natural orbitals, out of 1 for each spin, with U = 1 eV on V: V, majority 0.99 × 2, 0.29 × 2, 0.15 and minority 0.23 × 2, 0.10, 0.07 × 2.", "The electrons with a U may settle in several states, and this is the lowest that a search found in this cell.", "The band gap is indirect, from M to Γ. Both edges of the gap belong to the majority spin. The least direct gap within one spin lies at a point near k = (0.33, 0, 0). Here k is in the reciprocal axes of the conventional cell."]}, "run_times": {"relaxation_and_ground_state": ["The learned potential PET-OMat, first guess at the structure, which DFT may not use (28 atoms): 9 s on 4 vCPUs (AMD EPYC).", "r²SCAN+U+rVV10 single point, 17 runs (spin-polarised): from 16 s (28 atoms, 32 k-points) to 2.3 min (28 atoms, 108 k-points) on 16 vCPUs (Intel Xeon), summing to 15 min.", "r²SCAN+U+rVV10 single point, 2 runs (28 atoms, 18 k-points, spin-polarised, light settings): 30 to 59 s each on 4 vCPUs (Intel Xeon).", "r²SCAN+U+rVV10 search for the lowest filling of the orbitals, 2 runs (28 atoms, 9 k-points, spin-polarised, light settings): 39 s to 3.5 min each on 4 vCPUs (Intel Xeon).", "r²SCAN+U+rVV10 relaxation (28 atoms, 50 k-points, spin-polarised, 8 steps): 50 s on 16 vCPUs (Intel Xeon).", "r²SCAN+U+rVV10 single point (28 atoms, 50 k-points, light settings): 76 s on 16 vCPUs (Intel Xeon).", "r²SCAN+U+rVV10 single point with band energies, 2 runs (28 atoms, 108 k-points, spin-polarised): 52 s (bands at 38 k-points) and 1.8 min (bands at 18 k-points) on 16 vCPUs (Intel Xeon).", "Together these used 5.7 vCPU-hours."]}}